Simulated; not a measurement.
{"material": "amorphous SiO₂/largely crystalline HfO₂ with an oxide layer of 75% Lu and 25% Sr", "family": "dipole layers between amorphous silica and largely crystalline hafnia", "design": {"dopant": "Lu", "codopant": "Sr", "share": 25}, "added_cations_1e14_per_cm2": {"Lu": 5.44, "Sr": 1.81}, "method": "Learned potentials made this structure. NEP89 quenched the two films, and PET-MAD relaxed them, and then, with every mass set to 25 u, melted the middle of the stack at 5000 K, held it at 3200 K for 4.5 ps, cooled it to 1400 K in 9 ps and then to 100 K, and relaxed it. r²SCAN at 500 eV (PAW, Γ point, dipole correction) then relaxed it for up to 12 steps, towards 0.12 eV/Å. Atoms tagged 0 stayed where the potentials put them, and those tagged 2 moved as one body. The undoped stacks' and crystalline oxides' values were calculated beforehand in the DFT code, with the same PAW files. A threshold shift is the vacuum step of a blank, which is the same stack with a layer of HfO₂, less this stack's.", "check_against_measurements": "This method missed its check: for six elements, differences between mean shifts were 0.32 V off, where 0.25 was allowed and predicting no change gives 0.44. That supports a large change's direction, and not its size. The other quantities are unchecked. No measured shift was compared for Lu. Measured with Sr alone, in other stacks: the most negative of five caps of unknown dose (Kirsch et al., Applied Physics Letters, 2008), whose shifts were 0.25 to 0.6 V in size (Sivasubramani et al., VLSI Symposium 2007).", "limits": "There is no silicon channel, gate metal or fixed charge, and the layer was put at the interface by hand. The potentials have no explicit long-range electrostatics. PET-MAD's energies favour large dipoles more than r²SCAN's do, so it probably exaggerates differences between layers. The slab's free faces can set its gap. The melt's height is fixed by an assumed volume for each oxide, which the added thickness mostly repeats.", "note": "This is one small glass. Its step scatters from glass to glass by 0.6 to 1.2 V, depending on the layer, so only the mean of many is a prediction. A state's shares are as the DFT code divides it among the atoms, and another division would give other shares.", "zero_of_the_shifts": "The blank only adds HfO₂ to HfO₂, which should shift nothing, yet its vacuum step lies 0.26 ± 0.05 V from that of the stack with no layer, for an unknown cause. So the zero of these shifts is unsure by about that much, and those from the blank were mostly more negative than the measured ones.", "threshold_shift_of_all_cells_V": {"mean": -0.418, "standard_error": 0.079, "cells": 126, "mean_from_the_stack_with_no_layer": -0.154}, "r2SCAN": {"vacuum_step_hafnia_less_silica_eV": -0.694, "slab_gap_eV": 4.398, "highest_filled_state_shares": {"O": 0.95, "Si": 0.01, "Hf": 0.03, "Lu": 0.0, "Sr": 0.0}, "lowest_empty_state_shares": {"O": 0.46, "Si": 0.01, "Hf": 0.4, "Lu": 0.12, "Sr": 0.02}, "threshold_shift_V": -0.222, "largest_force_left_eV_per_angstrom": 0.217, "dopants": {"Lu": {"effective_coordination_number": 4.71, "oxygen_bond_angstrom": 2.195, "share_of_its_oxygens_on_Si": 0.48, "share_of_its_oxygens_on_Hf": 0.61}, "Sr": {"effective_coordination_number": 5.5, "oxygen_bond_angstrom": 2.524, "share_of_its_oxygens_on_Si": 0.55, "share_of_its_oxygens_on_Hf": 0.64}}, "Si_O_Si_bridges": 41, "oxygens_on_one_Si": 14, "O_O_bonds": 0}, "structure_from_the_learned_potentials": {"cell_angstrom": [10.5, 10.5, 30.0], "elements": "O O O O O O O O O O Si O O Si O Si O Si Si Si O O Si O Si Si O O O O O O O O O Si Si Si Si O O O O Si Si Si Si O O O O O O Si O Si Si Si O Si Si O O O Si O O O O O O O O O Hf O O Hf O O O O Hf Hf O Hf Hf O O O O O O O Hf Hf Hf O O O Hf O O O O Hf O O O O O Hf Hf O O O O Hf O O O Hf Hf O O Hf Hf O O O Hf O Hf O O Hf Hf O Hf O Hf O O O Lu Lu O O O Lu O O Sr O O Lu O O Lu O Lu Sr O", "tags": "1111110101100110011011001100011111101000000011001010110101000101010000002122121222221111211211111221122111122212122222112121221122222111112122111111111111111111111", "positions_angstrom": [[10.426, 10.461, 11.321], [2.325, 9.832, 11.345], [8.35, 9.495, 10.133], [1.59, 0.333, 13.58], [9.221, 6.46, 11.368], [1.2, 9.173, 15.636], [4.453, 9.65, 7.146], [9.974, 3.869, 10.738], [8.537, 1.467, 6.698], [4.856, 8.338, 13.034], [4.138, 6.902, 12.728], [7.376, 3.233, 5.384], [0.946, 4.693, 7.386], [6.439, 3.204, 15.138], [6.132, 0.109, 11.012], [6.876, 3.673, 9.308], [5.668, 2.308, 6.91], [7.213, 0.118, 15.428], [1.083, 3.448, 10.8], [7.638, 4.477, 6.426], [7.53, 4.696, 10.367], [6.973, 2.123, 9.75], [7.037, 1.801, 6.17], [3.736, 7.984, 9.205], [2.145, 10.334, 15.018], [9.781, 10.117, 9.884], [4.227, 7.091, 6.798], [0.634, 2.072, 6.978], [2.06, 8.692, 7.28], [5.816, 7.908, 15.434], [7.075, 4.395, 16.154], [6.692, 3.859, 13.729], [6.055, 10.322, 14.295], [1.821, 4.673, 11.466], [10.363, 8.147, 12.956], [10.15, 5.696, 7.41], [7.074, 9.277, 11.087], [1.544, 3.213, 7.716], [5.978, 0.838, 9.557], [6.539, 0.26, 5.793], [0.088, 8.867, 9.112], [5.784, 6.479, 8.775], [7.687, 3.846, 7.924], [4.573, 2.698, 8.035], [5.092, 9.025, 14.49], [4.999, 7.235, 9.938], [0.469, 8.68, 7.53], [9.09, 5.178, 6.285], [2.539, 7.049, 12.812], [5.279, 3.87, 8.95], [7.255, 1.81, 15.581], [10.352, 9.984, 6.754], [1.392, 2.088, 11.71], [8.926, 7.483, 12.625], [9.738, 0.863, 8.885], [1.386, 0.48, 11.966], [5.798, 6.813, 7.168], [9.086, 5.168, 10.363], [4.536, 1.378, 8.991], [9.944, 0.983, 7.284], [3.575, 8.362, 7.616], [7.742, 8.596, 12.395], [6.461, 5.6, 6.339], [3.61, 9.474, 15.102], [6.073, 9.755, 7.009], [6.538, 10.1, 16.821], [9.519, 5.755, 8.903], [6.605, 8.215, 6.857], [3.15, 3.108, 7.375], [6.627, 10.364, 8.425], [1.504, 2.949, 9.303], [10.481, 7.232, 7.013], [4.583, 1.305, 22.798], [4.681, 5.783, 13.738], [1.081, 8.026, 24.188], [1.078, 9.28, 22.605], [5.464, 6.471, 17.579], [6.33, 5.442, 23.087], [4.926, 3.98, 18.614], [1.083, 6.555, 22.8], [6.329, 4.067, 24.558], [8.077, 9.282, 22.605], [9.83, 5.444, 23.088], [4.582, 2.775, 24.189], [2.233, 1.071, 16.014], [1.147, 9.448, 20.372], [2.139, 1.792, 17.877], [9.985, 2.918, 20.59], [8.08, 6.558, 22.798], [2.655, 6.145, 15.754], [0.958, 0.32, 18.893], [1.084, 4.029, 22.608], [0.454, 5.239, 18.813], [6.401, 10.229, 20.965], [4.349, 4.87, 16.999], [8.151, 9.355, 20.442], [9.47, 6.893, 18.639], [2.832, 1.627, 24.615], [2.83, 4.068, 24.566], [10.319, 4.709, 15.849], [1.036, 4.254, 20.473], [9.826, 1.628, 24.615], [2.832, 6.879, 24.616], [8.036, 2.725, 18.938], [10.057, 8.199, 20.046], [6.536, 8.156, 17.571], [8.286, 0.04, 18.879], [6.33, 9.319, 24.563], [8.081, 1.31, 22.789], [4.581, 6.557, 22.796], [2.782, 0.038, 21.026], [9.828, 0.192, 23.088], [4.414, 3.618, 20.493], [6.329, 6.876, 24.614], [9.83, 6.878, 24.614], [4.586, 9.281, 22.603], [4.578, 4.03, 22.607], [2.83, 0.193, 23.088], [5.172, 1.862, 20.278], [9.845, 0.09, 20.98], [1.08, 1.305, 22.805], [4.522, 10.422, 20.093], [4.582, 8.026, 24.187], [8.356, 5.228, 18.657], [2.831, 9.319, 24.556], [8.08, 2.776, 24.184], [9.678, 1.408, 19.278], [5.084, 8.752, 18.996], [8.081, 4.034, 22.602], [6.335, 1.625, 24.612], [8.08, 8.027, 24.189], [9.829, 4.07, 24.559], [6.333, 0.19, 23.087], [2.934, 5.299, 20.928], [0.065, 2.462, 17.773], [1.302, 5.216, 16.983], [8.166, 4.197, 20.4], [7.608, 7.774, 19.343], [1.08, 2.778, 24.192], [6.243, 4.848, 20.88], [2.831, 5.44, 23.092], [9.825, 9.32, 24.56], [9.73, 5.408, 21.002], [0.486, 7.253, 17.194], [4.056, 6.914, 19.676], [1.36, 8.004, 11.456], [2.586, 3.66, 17.016], [8.63, 9.958, 15.152], [6.134, 8.19, 10.451], [2.479, 7.997, 17.013], [2.463, 8.316, 19.364], [4.924, 3.221, 15.744], [6.022, 1.761, 17.941], [8.41, 7.54, 16.938], [2.446, 2.959, 19.771], [6.674, 5.891, 14.56], [3.018, 6.085, 18.146], [8.503, 6.769, 14.005], [8.912, 3.819, 17.152], [3.783, 0.716, 18.381], [9.768, 8.223, 15.385], [2.378, 4.615, 13.753], [4.454, 6.419, 11.189]]}, "structure_after_r2SCAN": {"cell_angstrom": [10.5, 10.5, 30.0], "elements": "O O O O O O O O O O Si O O Si O Si O Si Si Si O O Si O Si Si O O O O O O O O O Si Si Si Si O O O O Si Si Si Si O O O O O O Si O Si Si Si O Si Si O O O Si O O O O O O O O O Hf O O Hf O O O O Hf Hf O Hf Hf O O O O O O O Hf Hf Hf O O O Hf O O O O Hf O O O O O Hf Hf O O O O Hf O O O Hf Hf O O Hf Hf O O O Hf O Hf O O Hf Hf O Hf O Hf O O O Lu Lu O O O Lu O O Sr O O Lu O O Lu O Lu Sr O", "tags": "1111110101100110011011001100011111101000000011001010110101000101010000002122121222221111211211111221122111122212122222112121221122222111112122111111111111111111111", "positions_angstrom": [[10.25, 10.441, 11.336], [2.137, 9.724, 11.373], [8.305, 9.421, 10.059], [1.278, 0.213, 13.592], [9.226, 6.452, 11.411], [1.087, 8.939, 15.643], [4.453, 9.65, 7.146], [9.989, 3.879, 10.741], [8.537, 1.467, 6.698], [4.702, 8.465, 12.89], [4.102, 6.958, 12.716], [7.376, 3.233, 5.384], [0.946, 4.693, 7.386], [6.004, 3.196, 15.15], [6.131, 0.102, 11.002], [6.876, 3.673, 9.308], [5.668, 2.308, 6.91], [6.915, 0.13, 15.493], [1.078, 3.382, 10.817], [7.638, 4.477, 6.426], [7.537, 4.692, 10.367], [6.976, 2.122, 9.745], [7.037, 1.801, 6.17], [3.736, 7.984, 9.205], [1.897, 10.203, 15.005], [9.727, 10.085, 9.861], [4.227, 7.091, 6.798], [0.634, 2.072, 6.978], [2.06, 8.692, 7.28], [5.675, 8.096, 15.275], [6.356, 4.197, 16.439], [6.597, 3.961, 13.918], [5.905, 10.46, 14.206], [1.87, 4.561, 11.49], [10.222, 8.088, 13.121], [10.15, 5.696, 7.41], [7.055, 9.257, 11.063], [1.544, 3.213, 7.716], [5.978, 0.838, 9.557], [6.539, 0.26, 5.793], [0.088, 8.867, 9.112], [5.784, 6.479, 8.775], [7.687, 3.846, 7.924], [4.573, 2.698, 8.035], [4.912, 9.172, 14.338], [4.973, 7.216, 9.94], [0.469, 8.68, 7.53], [9.09, 5.178, 6.285], [2.499, 6.976, 12.865], [5.279, 3.87, 8.95], [6.886, 1.83, 15.705], [10.352, 9.984, 6.754], [1.32, 1.987, 11.683], [8.802, 7.431, 12.695], [9.738, 0.863, 8.885], [1.214, 0.391, 11.98], [5.798, 6.813, 7.168], [9.092, 5.168, 10.373], [4.536, 1.378, 8.991], [9.944, 0.983, 7.284], [3.575, 8.362, 7.616], [7.712, 8.608, 12.386], [6.461, 5.6, 6.339], [3.452, 9.637, 14.923], [6.073, 9.755, 7.009], [6.084, 10.084, 16.796], [9.519, 5.755, 8.903], [6.605, 8.215, 6.857], [3.15, 3.108, 7.375], [6.627, 10.364, 8.425], [1.504, 2.949, 9.303], [10.481, 7.232, 7.013], [3.966, 0.876, 22.789], [4.707, 5.918, 13.766], [0.464, 7.597, 24.179], [0.461, 8.851, 22.596], [5.116, 6.383, 16.945], [5.713, 5.012, 23.078], [4.391, 3.818, 18.629], [0.466, 6.125, 22.791], [5.712, 3.638, 24.549], [7.46, 8.853, 22.596], [9.213, 5.014, 23.079], [3.966, 2.345, 24.18], [1.773, 0.928, 16.015], [0.498, 9.128, 20.401], [1.51, 1.53, 17.886], [9.384, 2.528, 20.525], [7.463, 6.128, 22.788], [2.354, 5.739, 15.806], [0.348, -0.034, 18.907], [0.467, 3.6, 22.599], [0.066, 5.028, 18.853], [5.77, 9.794, 20.915], [3.953, 4.744, 16.943], [7.542, 8.898, 20.425], [8.935, 6.548, 18.522], [2.215, 1.198, 24.606], [2.213, 3.639, 24.557], [9.669, 4.575, 16.11], [0.417, 3.893, 20.465], [9.209, 1.199, 24.606], [2.215, 6.449, 24.606], [7.382, 2.311, 18.939], [9.462, 7.82, 19.981], [6.056, 8.09, 17.477], [7.715, -0.471, 18.841], [5.713, 8.889, 24.554], [7.464, 0.881, 22.78], [3.964, 6.128, 22.787], [2.197, -0.331, 21.011], [9.211, -0.237, 23.079], [3.822, 3.305, 20.45], [5.712, 6.446, 24.606], [9.213, 6.449, 24.605], [3.97, 8.852, 22.594], [3.961, 3.6, 22.598], [2.213, -0.237, 23.079], [4.566, 1.54, 20.19], [9.195, -0.3, 20.972], [0.463, 0.876, 22.796], [3.916, 10.119, 20.026], [3.965, 7.597, 24.178], [7.92, 4.829, 18.659], [2.214, 8.89, 24.548], [7.464, 2.347, 24.175], [9.024, 0.995, 19.245], [4.43, 8.396, 18.824], [7.464, 3.605, 22.593], [5.718, 1.196, 24.603], [7.463, 7.597, 24.18], [9.212, 3.64, 24.55], [5.716, -0.24, 23.078], [2.322, 4.937, 20.939], [-0.551, 2.059, 17.755], [0.849, 4.967, 16.982], [7.57, 3.806, 20.371], [7.009, 7.382, 19.23], [0.464, 2.349, 24.183], [5.652, 4.515, 20.901], [2.214, 5.011, 23.083], [9.208, 8.89, 24.551], [9.138, 4.984, 21.011], [0.099, 7.06, 17.2], [3.415, 6.661, 19.988], [1.202, 7.88, 11.616], [2.078, 3.392, 17.139], [8.362, 9.982, 15.376], [6.106, 8.164, 10.466], [2.14, 7.789, 17.241], [1.862, 7.976, 19.496], [4.376, 3.15, 15.413], [5.259, 1.63, 17.809], [7.929, 7.312, 16.831], [1.865, 2.61, 19.78], [6.494, 5.999, 14.977], [2.746, 5.913, 18.209], [8.3, 6.76, 14.063], [8.309, 3.37, 17.11], [3.147, 0.355, 18.323], [9.5, 8.189, 15.466], [2.746, 4.376, 13.671], [4.404, 6.412, 11.191]]}, "run_times": ["melt and quench of 2 cells with the learned potential PET-MAD, 64 runs (163 atoms): 2,035 to 5,457 s each on 4 vCPUs (AMD EPYC, Intel Xeon).", "r²SCAN relaxation, 127 runs (163 atoms): 138 to 1,285 s each on 16 vCPUs (AMD EPYC, Intel Xeon).", "HSE06 single point, 4 runs (163 atoms): 678 to 1,212 s each on 16 vCPUs (Intel Xeon)."]}